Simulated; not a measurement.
{"formula": "Y3Cu11Si4", "space_group": "P6_3/mmc", "property": "Bader charges", "method": {"name": "r²SCAN, with Bader's analysis of the density", "program": "our DFT code", "known_error": "In our tests on over 100 crystals, our DFT code's and VASP's mean charges of an element differed by 0.01 e in the median, and by about 0.3 e at most, in perchlorates, where our DFT code's match a calculation with all the electrons."}, "notes": ["Sites are numbered by element in the order of the structure's list, and are given only where an element's atoms differ by 0.05 e or more.", "A Bader charge is not an oxidation state: in a salt it's usually smaller, and in an alloy it also counts how the atoms share the space.", "Our own script averages the atoms' charges, and gives any maximum of the density on a bond between two like atoms of a non-metal or metalloid to those atoms.", "Electrons between the atoms, as in an electride, count as an atom's unless the density has a maximum there."], "structure": {"cell": {"a": 8.376, "c": 8.556}, "sites": [["Y", "6h", 0.1983, 0.3966, 0.25], ["Cu", "4f", "1/3", "2/3", 0.5118], ["Cu", "6h", 0.5665, 0.133, 0.25], ["Cu", "12k", 0.1509, 0.3018, 0.5912], ["Si", "2b", 0, 0, 0.25], ["Si", "6g", 0.5, 0, 0]], "relaxed_in": "r²SCAN", "starting_structure": "a calculated one from the Materials Cloud three-dimensional crystals database, as copied in the data set Massive Atomic Diversity"}, "values": {"mean_charges_e": {"Y": 1.61, "Cu": -0.28, "Si": -0.44}, "charges_of_unlike_sites_e": {"Cu1": -0.49, "Cu2": -0.32, "Cu3": -0.19}, "mean_basin_volumes_Å3": {"Y": 14.2, "Cu": 13.6, "Si": 16.8}}, "ground_state": {"method": "r²SCAN", "program": "our DFT code", "energy_above_hull_meV_per_atom": 89, "magnetic_order": "none"}, "run_times": {"this_property": ["Our DFT code, r²SCAN single point with Bader charges (36 atoms, 6×6×6 k-mesh): 47 s on 16 vCPUs (AMD EPYC)."]}}